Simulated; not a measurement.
{"material": "amorphous Ge₆Te₇₇S₁₇", "nominal_atomic_percent": {"Ge": 6.0, "S": 17.0, "Te": 77.0}, "how_its_cells_were_made": "A learned potential (a NEP) cooled 6 melts of about 100 atoms (starting temperature 1200 K) at 0.7 K/ps, under 0.3 GPa, and another, PET-MAD, annealed them. VASP, in r²SCAN+rVV10 without spin, then relaxed each glass's atoms and volume at 0 K. The melts were cooled under a load, which was chosen to bring six trial glasses near their measured densities. So fast a quench leaves more disorder than a real glass has, and the composition may really crystallise or unmix.", "caution": "Some of these results are doubtful; see the notes after them.", "cell": "Number 4 of 6. One cell's values scatter about the glass's.", "atoms_in_the_cell": {"Ge": 6, "S": 17, "Te": 77}, "structure": {"method": "A learned potential's quench, last relaxed in r²SCAN+rVV10 by our DFT code.", "cubic_cell_side_angstrom": 15.072, "positions_angstrom": {"Ge": [[1.17, 3.49, 2.31], [7.62, 6.03, 11.29], [8.56, 2.68, 10.53], [14.56, 1.49, 3.51], [10.14, 0.52, 11.93], [2.23, 0.19, 1.81]], "S": [[0.72, 3.12, 4.46], [2.92, 2.29, 1.49], [4.15, 14.25, 2.15], [1.46, 5.59, 1.92], [9.61, 5.93, 10.39], [8.06, 0.54, 10.96], [6.81, 3.9, 11.18], [0.17, 1.36, 9.64], [12.59, 1.03, 4.27], [12.79, 12.15, 0.4], [10.45, 14.7, 13.85], [7.43, 6.57, 13.43], [8.85, 3.04, 8.33], [14.48, 2.4, 1.44], [10.38, 2.79, 11.8], [0.91, 14.8, 3.54], [8.69, 5.31, 5.44]], "Te": [[1.22, 14.03, 14.75], [2.85, 6.5, 6.59], [7.06, 6.16, 7.01], [13.12, 6.82, 0.65], [9.69, 9.72, 1.78], [4.82, 1.39, 6.15], [11.74, 14.44, 10.19], [7.54, 10.32, 6.18], [4.66, 1.49, 12.98], [1.06, 5.7, 11.36], [6.76, 14.51, 6.76], [4.26, 13.86, 13.04], [13.38, 13.66, 12.32], [3.45, 11.9, 2.76], [3.66, 13.49, 8.94], [1.15, 11.68, 1.19], [10.77, 10.55, 8.86], [5.37, 10.33, 12.88], [13.09, 9.12, 2.35], [8.65, 8.32, 7.77], [10.75, 4.01, 0.29], [5.49, 2.88, 8.41], [4.02, 7.74, 11.91], [4.99, 11.1, 9.54], [11.39, 5.22, 2.77], [12.23, 7.79, 4.69], [11.36, 9.63, 12.67], [10.24, 11.13, 4.97], [7.3, 1.39, 14.81], [4.65, 6.48, 2.66], [8.5, 12.06, 10.95], [13.54, 10.83, 8.21], [1.29, 0.75, 7.52], [12.53, 1.98, 8.06], [4.97, 5.87, 13.79], [11.55, 7.69, 10.42], [9.51, 1.04, 1.64], [1.7, 5.53, 14.26], [14.46, 14.08, 6.51], [10.35, 12.8, 7.23], [12.25, 3.52, 5.73], [13.73, 2.19, 12.37], [2.46, 1.48, 10.77], [9.99, 1.0, 7.68], [1.29, 10.91, 11.69], [6.61, 3.81, 0.8], [6.89, 12.96, 13.17], [1.77, 8.3, 14.76], [2.35, 8.91, 3.31], [13.53, 4.96, 11.76], [1.2, 2.05, 13.29], [5.96, 2.46, 3.19], [3.65, 8.98, 5.71], [10.68, 6.57, 14.31], [10.52, 11.59, 14.87], [7.29, 11.18, 1.51], [13.02, 11.98, 4.22], [5.69, 9.23, 0.41], [0.54, 13.41, 10.67], [8.53, 9.66, 12.34], [6.84, 13.29, 4.31], [3.43, 12.9, 6.21], [0.95, 11.73, 6.26], [14.98, 7.31, 5.37], [6.35, 8.22, 4.06], [2.55, 9.74, 9.51], [11.53, 5.86, 7.21], [8.66, 2.48, 3.88], [3.13, 3.9, 9.4], [6.02, 7.59, 9.88], [4.49, 4.6, 4.67], [14.35, 8.6, 9.6], [8.69, 6.58, 3.26], [14.23, 6.12, 7.79], [12.56, 13.81, 2.2], [9.43, 13.58, 3.26], [14.24, 8.79, 13.89]]}}, "density": {"method": "The volume that VASP's r²SCAN+rVV10 gave after the learned potential's quench.", "known_error": "It was about 4% under the measured density in 32 chalcogenide glasses and films.", "g_per_cm3": 5.24}, "thermal_conductivity": {"method": "Calculated by the harmonic theory of Allen and Feldman, in r²SCAN+rVV10 without spin, by our plane-wave PAW DFT code. That relaxed the cell's atoms again at its volume, to 0.003 eV/Å, and found its force constants by perturbation theory, at 300 eV and Γ. They were interpolated to 4×4×4 wavevectors. The long-ranged forces of the Born charges are left out in this cell, where the filled and empty levels at that k-point, which may be a defect's, lie within 0.5 eV, and the levels there are smeared by 0.05 eV. A mode's diffusivity sums its couplings to the others by the heat flux, and we gave that sum's delta function a Gaussian's standard deviation of 0.28 meV, which is four spacings of the lower half of the modes. The modes have Bose–Einstein statistics, and the structure is frozen at every temperature. Anharmonicity, the long free paths of sound waves, any electrons' heat and a film's interfaces are left out.", "known_error": "It usually reads low, and it failed its check on changes. For about 35 chalcogenide glasses and films at room temperature, it gave a median of about 0.75 of the measured value, and 0.6 to 1.15 for eight in ten. Most bulk selenides read about 0.7, as did Ge₂Sb₂Te₅, the best-measured film, while one laboratory's films and two Te-rich glasses mostly read high. It followed the changes among bulk Ge–Ga–Se glasses, but among like tellurides it did worse than assuming none. Other temperatures are unchecked, and many such glasses soften or crystallise below 600 K.", "cautions": ["Some of these results are doubtful; see the notes after them."], "at_300_k_w_per_m_k": 0.139, "along_x_y_and_z_at_300_k_w_per_m_k": [0.145, 0.142, 0.131], "by_temperature_w_per_m_k": {"100 K": 0.132, "150 K": 0.136, "200 K": 0.138, "250 K": 0.139, "300 K": 0.139, "400 K": 0.14, "500 K": 0.14, "600 K": 0.14}, "notes_on_the_results": {"cautions": ["In this cell, some interpolated modes away from Γ are imaginary, and are left out."]}}, "notes_on_the_results": {"caution": ["Some or all of this glass's cells have partly unmixed, into domains about as wide as a cell. So the values can depend on the cell's size, and needn't be a uniform glass's. "]}, "run_times": ["r²SCAN+rVV10 relaxation, perturbation theory and Allen–Feldman sums in our DFT code (100 atoms): 3,313 s on 16 vCPUs (AMD EPYC)."]}